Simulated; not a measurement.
{"formula": "La2Ru2Al2C", "space_group": "C2/m", "property": "relaxed structure and formation energy", "method": {"name": "r²SCAN", "program": "dft", "known_error": "On alloys and other crystals with few anions or none in our tests, it missed measured formation enthalpies by 0.05 eV per atom and volumes by 1.5% on average. Its competing phases and elements may have used any of our builds. Put on one zero, their energies agreed within 0.13 meV per atom in nine of ten, but about one magnetic run in fifty ended in another state."}, "notes": ["A learned potential took the relaxation's first steps, and DFT finished it. No distortion of lower symmetry was looked for, except any that an order of spins or orbitals brings, so the crystal may be unstable against one.", "The hull is built from a list of measured and predicted phases of these elements, in the same method. Most of those were relaxed by a learned potential and then loosely by DFT, which in a few left the potential's cell as it was.", "In our tests the cohesive energies of 22 transition metals missed by 0.4 eV per atom on average, and a compound carries its elements' errors in proportion.", "The states at the Fermi level are averaged over about 0.1 eV.", "Our list of phases has no other structure of this formula, so none was compared."], "values": {"formation_energy_eV_per_atom": -0.538, "energy_above_hull_meV_per_atom": 12, "cohesive_energy_eV_per_atom": 5.57, "band_gap_eV": 0.0, "states_at_fermi_level_per_eV_per_atom": 0.51, "unenhanced_sommerfeld_coefficient_mJ_per_K2_per_mol_of_atoms": 1.19, "density_g_per_cm3": 6.39, "volume_Å3_per_atom": 20.27, "magnetic_order": "none", "dimensions_of_bonding": 3, "is_polar": false, "nearest_neighbours_Å": {"Ru–C": 1.88, "Ru–Al": 2.49, "La–C": 2.82}, "neighbours": {"La": "2 C at 2.82 Å (100° apart), 6 Ru at 3.21 to 3.55 Å, 6 Al (3 at 3.32, 2 at 3.43 and 1 at 3.59 Å) and 3 La (1 at 3.61 and 2 at 4.00 Å)", "Ru": "1 C at 1.88 Å, 3 Al at 2.49 Å, 6 La at 3.21 to 3.55 Å and 2 Ru at 3.26 Å", "Al": "3 Ru at 2.49 Å, 1 Al at 3.08 Å and 5 La (3 at 3.32 and 2 at 3.43 Å)", "C": "2 Ru at 1.88 Å (180° apart) and 4 La at 2.82 Å [CRu₂La₄ octahedron, angles 80 to 100°]"}, "lowest_mixture_of_other_formulas": [{"formula": "La5Ru3Al2", "space_group": "I2_13", "share_of_atoms": 0.397, "formation_energy_eV_per_atom": -0.475, "structure_is_from": "the Materials Project"}, {"formula": "Ru2Al3", "space_group": "I4/mmm", "share_of_atoms": 0.318, "formation_energy_eV_per_atom": -0.766, "structure_is_from": "the Materials Project"}, {"formula": "La11Ru3C18", "space_group": "R-3", "share_of_atoms": 0.254, "formation_energy_eV_per_atom": -0.375, "structure_is_by_analogy": true}, {"formula": "RuAl", "space_group": "Pm-3m", "share_of_atoms": 0.032, "formation_energy_eV_per_atom": -0.712, "structure_is_from": "the Materials Project"}], "energy_above_that_mixture_meV_per_atom": 12}, "structure": {"cell": {"a": 11.38, "b": 4.321, "c": 7.525, "beta": 129.92}, "sites": [["La", "4i", 0.4424, 0, 0.1744], ["Ru", "4i", 0.1932, 0, 0.2967], ["Al", "4i", 0.1687, 0, 0.6031], ["C", "2a", 0, 0, 0]], "relaxed_in": "r²SCAN", "before_relaxation": {"source": "a calculated one from the Alexandria database", "space_group": "C2/m", "cell": {"a": 11.298, "b": 4.336, "c": 7.522, "beta": 129.7}, "sites": [["La", "4i", 0.4418, 0, 0.1728], ["Ru", "4i", 0.1948, 0, 0.2987], ["Al", "4i", 0.1643, 0, 0.602], ["C", "2a", 0, 0, 0]]}}, "notes_on_the_results": {"notes": ["The formation energy is relative to double hcp La, hcp Ru, fcc Al and graphite.", "The relaxed crystal is itself among the listed phases, one from Alexandria.", "No lower state came from starting with parallel spins."]}, "run_times": {"relaxation_and_ground_state": ["The learned potential PET-MAD, first guess at the structure, which DFT may not use (7 atoms): 20 s on 4 vCPUs (AMD EPYC).", "r²SCAN single point, 4 runs (7 atoms): from 10 s (240 k-points, light settings) to 15 s (240 k-points, spin-polarised, light settings) on 4 vCPUs (AMD EPYC), summing to 48 s.", "r²SCAN single point (7 atoms, 672 k-points): 9 s on 16 vCPUs (AMD EPYC).", "r²SCAN relaxation (7 atoms, 288 k-points, 7 steps): 12 s on 16 vCPUs (AMD EPYC).", "r²SCAN single point with band energies (7 atoms, 360 k-points, bands at 429 k-points): 7 s on 16 vCPUs (AMD EPYC).", "Together these used 12 vCPU-minutes."]}}